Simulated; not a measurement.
{"formula": "Mg5NiO6", "space_group": "C2/m", "property": "shifts of the vibrations at Γ with pressure", "method": {"name": "harmonic modes at Γ, from force constants by displacements in r²SCAN+U, in cells with 2% less and more volume, with the shape and atoms relaxed, in the same magnetic order", "program": "The DFT code, with our own scripts for the modes and their slopes", "known_error": "We haven't tested a magnet's slopes against measurement, but in 14 insulators without moments, half of 62 measured slopes, all under 10 cm⁻¹ per GPa, were met within 0.4."}, "notes": ["A Grüneisen parameter is −d ln ν/d ln V, and a slope is that times the frequency over the bulk modulus, both at zero pressure and 0 K.", "Polar modes are taken at their transverse frequencies.", "In our tests, two codes' Grüneisen parameters differed by up to 0.15 for lines above 170 cm⁻¹, and mostly by up to 0.4 for those from 90 to 150, and none under 90 was compared.", "The cell's angles change too, so the axes' changes needn't add up to the volume's.", "The remaining notes are on the crystal's structure and ground state.", "In our tests on oxides of divalent Mn or Ni, the gap in r²SCAN with a U was mostly too narrow, by up to 1.8 eV.", "r²SCAN+U can choose the wrong magnetic order, or give one to a crystal that really has none."], "values": {"highest_mode_slope_cm-1_per_GPa": 3.9, "highest_mode_gruneisen_parameter": 1.17, "least_gruneisen_parameter_of_modes_from_50_cm-1": 0.91, "modes": [{"frequency_cm-1": 237, "symmetry": "Bu", "allowed_in": "infrared", "gruneisen_parameter": 1.59, "slope_cm-1_per_GPa": 2.2, "kinetic_energy_and_motion": "Ni 67%, Mg 29%"}, {"frequency_cm-1": 243, "symmetry": "Au", "allowed_in": "infrared", "gruneisen_parameter": 1.76, "slope_cm-1_per_GPa": 2.5, "kinetic_energy_and_motion": "Ni 61%, Mg 35%"}, {"frequency_cm-1": 244, "symmetry": "Bu", "allowed_in": "infrared", "gruneisen_parameter": 1.67, "slope_cm-1_per_GPa": 2.3, "kinetic_energy_and_motion": "Ni 66%, Mg 30%"}, {"frequency_cm-1": 281, "symmetry": "Bu", "allowed_in": "infrared", "gruneisen_parameter": 1.84, "slope_cm-1_per_GPa": 3.0, "kinetic_energy_and_motion": "Mg 95%"}, {"frequency_cm-1": 293, "symmetry": "Bg", "allowed_in": "Raman", "gruneisen_parameter": 1.63, "slope_cm-1_per_GPa": 2.7, "kinetic_energy_and_motion": "Mg 96%"}, {"frequency_cm-1": 306, "symmetry": "Au", "allowed_in": "infrared", "gruneisen_parameter": 1.56, "slope_cm-1_per_GPa": 2.8, "kinetic_energy_and_motion": "Mg 85%"}, {"frequency_cm-1": 310, "symmetry": "Bg", "allowed_in": "Raman", "gruneisen_parameter": 1.62, "slope_cm-1_per_GPa": 2.9, "kinetic_energy_and_motion": "Mg 98%"}, {"frequency_cm-1": 344, "symmetry": "Bu", "allowed_in": "infrared", "gruneisen_parameter": 1.25, "slope_cm-1_per_GPa": 2.5, "kinetic_energy_and_motion": "Mg 88%"}, {"frequency_cm-1": 353, "symmetry": "Ag", "allowed_in": "Raman", "gruneisen_parameter": 1.23, "slope_cm-1_per_GPa": 2.5, "kinetic_energy_and_motion": "Mg 93%"}, {"frequency_cm-1": 367, "symmetry": "Bg", "allowed_in": "Raman", "gruneisen_parameter": 1.97, "slope_cm-1_per_GPa": 4.2, "kinetic_energy_and_motion": "O 96%"}, {"frequency_cm-1": 367, "symmetry": "Ag", "allowed_in": "Raman", "gruneisen_parameter": 1.98, "slope_cm-1_per_GPa": 4.2, "kinetic_energy_and_motion": "O 97%"}, {"frequency_cm-1": 380, "symmetry": "Bg", "allowed_in": "Raman", "gruneisen_parameter": 1.19, "slope_cm-1_per_GPa": 2.6, "kinetic_energy_and_motion": "Mg 94%"}, {"frequency_cm-1": 394, "symmetry": "Bu", "allowed_in": "infrared", "gruneisen_parameter": 2.06, "slope_cm-1_per_GPa": 4.7, "kinetic_energy_and_motion": "O 80%, Mg 16%"}, {"frequency_cm-1": 397, "symmetry": "Au", "allowed_in": "infrared", "gruneisen_parameter": 1.6, "slope_cm-1_per_GPa": 3.7, "kinetic_energy_and_motion": "Mg 68%, O 27%"}, {"frequency_cm-1": 402, "symmetry": "Bu", "allowed_in": "infrared", "gruneisen_parameter": 1.74, "slope_cm-1_per_GPa": 4.0, "kinetic_energy_and_motion": "Mg 58%, O 39%; stretches Mg–O"}, {"frequency_cm-1": 405, "symmetry": "Bu", "allowed_in": "infrared", "gruneisen_parameter": 2.2, "slope_cm-1_per_GPa": 5.1, "kinetic_energy_and_motion": "O 58%, Mg 40%; stretches Mg–O"}, {"frequency_cm-1": 406, "symmetry": "Au", "allowed_in": "infrared", "gruneisen_parameter": 2.03, "slope_cm-1_per_GPa": 4.7, "kinetic_energy_and_motion": "Mg 60%, O 40%; stretches Mg–O"}, {"frequency_cm-1": 406, "symmetry": "Bg", "allowed_in": "Raman", "gruneisen_parameter": 2.0, "slope_cm-1_per_GPa": 4.7, "kinetic_energy_and_motion": "O 95%; stretches Mg–O"}, {"frequency_cm-1": 411, "symmetry": "Bu", "allowed_in": "infrared", "gruneisen_parameter": 1.83, "slope_cm-1_per_GPa": 4.3, "kinetic_energy_and_motion": "Mg 57%, O 43%; stretches Mg–O"}, {"frequency_cm-1": 416, "symmetry": "Au", "allowed_in": "infrared", "gruneisen_parameter": 1.83, "slope_cm-1_per_GPa": 4.4, "kinetic_energy_and_motion": "O 92%; stretches Mg–O"}, {"frequency_cm-1": 421, "symmetry": "Ag", "allowed_in": "Raman", "gruneisen_parameter": 1.65, "slope_cm-1_per_GPa": 4.0, "kinetic_energy_and_motion": "Mg 55%, O 45%"}, {"frequency_cm-1": 427, "symmetry": "Ag", "allowed_in": "Raman", "gruneisen_parameter": 1.61, "slope_cm-1_per_GPa": 4.0, "kinetic_energy_and_motion": "O 53%, Mg 47%"}, {"frequency_cm-1": 438, "symmetry": "Bg", "allowed_in": "Raman", "gruneisen_parameter": 1.4, "slope_cm-1_per_GPa": 3.5, "kinetic_energy_and_motion": "Mg 97%"}, {"frequency_cm-1": 467, "symmetry": "Bu", "allowed_in": "infrared", "gruneisen_parameter": 1.68, "slope_cm-1_per_GPa": 4.5, "kinetic_energy_and_motion": "O 95%; stretches Mg–O"}, {"frequency_cm-1": 482, "symmetry": "Bg", "allowed_in": "Raman", "gruneisen_parameter": 1.41, "slope_cm-1_per_GPa": 3.9, "kinetic_energy_and_motion": "O 98%; stretches Mg–O"}, {"frequency_cm-1": 496, "symmetry": "Bu", "allowed_in": "infrared", "gruneisen_parameter": 1.63, "slope_cm-1_per_GPa": 4.7, "kinetic_energy_and_motion": "O 89%; stretches Mg–O"}, {"frequency_cm-1": 504, "symmetry": "Bg", "allowed_in": "Raman", "gruneisen_parameter": 1.55, "slope_cm-1_per_GPa": 4.5, "kinetic_energy_and_motion": "O 98%; stretches Mg–O"}, {"frequency_cm-1": 514, "symmetry": "Au", "allowed_in": "infrared", "gruneisen_parameter": 1.32, "slope_cm-1_per_GPa": 3.9, "kinetic_energy_and_motion": "O 100%"}, {"frequency_cm-1": 520, "symmetry": "Ag", "allowed_in": "Raman", "gruneisen_parameter": 1.21, "slope_cm-1_per_GPa": 3.6, "kinetic_energy_and_motion": "O 99%"}, {"frequency_cm-1": 523, "symmetry": "Bu", "allowed_in": "infrared", "gruneisen_parameter": 0.91, "slope_cm-1_per_GPa": 2.7, "kinetic_energy_and_motion": "Mg 84%"}, {"frequency_cm-1": 530, "symmetry": "Au", "allowed_in": "infrared", "gruneisen_parameter": 1.3, "slope_cm-1_per_GPa": 4.0, "kinetic_energy_and_motion": "O 100%; stretches Mg–O"}, {"frequency_cm-1": 535, "symmetry": "Ag", "allowed_in": "Raman", "gruneisen_parameter": 1.31, "slope_cm-1_per_GPa": 4.0, "kinetic_energy_and_motion": "O 99%; stretches Mg–O"}, {"frequency_cm-1": 579, "symmetry": "Ag", "allowed_in": "Raman", "gruneisen_parameter": 1.17, "slope_cm-1_per_GPa": 3.9, "kinetic_energy_and_motion": "O 100%"}], "bulk_modulus_GPa": 174, "percent_change_of_axes_for_1_percent_of_volume": {"a": 0.33, "b": 0.34, "c": 0.33}}, "structure": {"cell": {"a": 5.143, "b": 8.908, "c": 5.142, "beta": 109.47}, "sites": [["Mg", "2a", 0, 0, 0], ["Mg", "4g", 0, 0.3349, 0], ["Mg", "4h", 0, 0.1669, 0.5], ["Ni", "2d", 0, 0.5, 0.5], ["O", "4i", 0.2484, 0, 0.7515], ["O", "8j", 0.2485, 0.1676, 0.2486]], "relaxed_in": "r²SCAN+U (U = 2.4 eV on Ni)", "starting_structure": "a calculated one from the Alexandria database"}, "ground_state": {"method": "r²SCAN+U", "program": "dft", "energy_above_hull_meV_per_atom": 4, "magnetic_order": "antiferromagnetic"}, "notes_on_the_results": {"notes": ["A separate calculation of its harmonic spectrum, by frozen waves, found no imaginary mode at its own wavevectors."]}, "run_times": {"this_property": ["r²SCAN+U relaxation in a fixed cell, 7 runs (24 atoms, 245 k-points, spin-polarised): from 26 s (1 step) to 2.6 min (3 steps) on 16 vCPUs (AMD EPYC), summing to 8.6 min.", "r²SCAN+U finite-difference Γ-point phonons with their ground state, 3 runs (24 atoms, 45 k-points, spin-polarised): 2.8 to 3.3 min each on 16 vCPUs (AMD EPYC), summing to 8.9 min.", "Together these used 4.7 vCPU-hours."]}}